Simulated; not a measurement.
{"formula": "BAs", "space_group": "F-43m", "property": "the elastic constants, and the bulk, shear and Young's moduli", "method": {"name": "small strains, starting from the crystal as relaxed in BEEF-vdW", "program": "VASP 6.6.1", "run_in": "BEEF-vdW", "as_run": ["VASP strained the relaxed crystal, in BEEF-vdW."], "in_general": "The cell is strained slightly along each independent direction, its atoms are relaxed, and the elastic constants are read from the stresses, in the ground state's own method and magnetic order. The moduli are Hill's means for a dense polycrystal at 0 K. They say how a perfect crystal gives at first, and nothing of when it yields or breaks. Our DFT code, VASP or ABINIT gives the forces and stresses, and our own scripts fit the constants to them. Outside our DFT code they also relax the atoms, and they correct VASP's stress for its cutoff."}, "notes": ["VASP strained the relaxed crystal, in BEEF-vdW."], "values": {"bulk_modulus_in_GPa": 128, "shear_modulus_in_GPa": 125, "Young's_modulus_in_GPa": 283}, "structure": {"cell": {"a": 4.824}, "sites": [["B", "4a", 0, 0, 0], ["As", "4c", 0.25, 0.25, 0.25]], "relaxed_in": "BEEF-vdW", "starting_structure": "a measured one from the Crystallography Open Database"}, "notes_on_the_results": {"notes": ["Elastic constants in GPa (atoms relaxed under strains of about 1%): C₁₁ = 264, C₁₂ = 59.8, C₄₄ = 143.", "A polycrystal, by Hill's mean: bulk modulus 128 GPa, shear modulus 125 GPa, Young's modulus 283 GPa, Poisson's ratio 0.13."]}, "run_times": {"this_calculation": ["The learned potential PET-OMat, finite-difference Hessian to precondition DFT's relaxation, 2 runs (2 atoms): 7 s each on 4 vCPUs (AMD EPYC).", "VASP, BEEF-vdW relaxation in a fixed cell for the elastic constants, 2 runs (2 atoms, 9×9×9 k-mesh, 2 steps): 19 to 28 s each on 16 vCPUs.", "Together these used 13 vCPU-minutes."]}}